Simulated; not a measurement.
{"formula": "Ge4SiS6", "space_group": "Cc", "property": "relaxed structure and formation energy", "method": {"name": "r²SCAN+rVV10", "program": "dft", "known_error": "On layered crystals in our tests, it missed measured formation enthalpies by 0.08 eV per atom and volumes by 1.9% on average. Its competing phases and elements may have used any of our builds. Put on one zero, their energies agreed within 0.13 meV per atom in nine of ten, but about one magnetic run in fifty ended in another state."}, "notes": ["The hull is built from a list of measured and predicted phases of these elements, in the same method. Most of those were relaxed by a learned potential and then loosely by DFT, which in a few left the potential's cell as it was.", "A label such as Ge1 counts that element's sites, in the structure's order.", "Our list of phases has no other structure of this formula, so none was compared.", "The gap in r²SCAN+rVV10 is typically 20 to 30% too narrow, by our tests."], "structure": {"cell": {"a": 13.762, "b": 6.585, "c": 12.298, "beta": 110.94}, "sites": [["Ge", "4a", 0, 0.0534, 0], ["Ge", "4a", 0.0424, 0.3742, 0.2851], ["Ge", "4a", 0.2261, 0.2797, 0.7194], ["Ge", "4a", 0.3701, 0.0943, 0.0613], ["Si", "4a", 0.3175, 0.2331, 0.2897], ["S", "4a", 0.0644, 0.2469, 0.4642], ["S", "4a", 0.2306, 0.2474, 0.11], ["S", "4a", 0.2505, 0.0004, 0.8622], ["S", "4a", 0.3068, 0.4968, 0.3863], ["S", "4a", 0.3717, 0.2288, 0.6609], ["S", "4a", 0.4812, 0.2301, 0.3225]], "relaxed_in": "r²SCAN+rVV10", "before_relaxation": {"source": "a calculated one from the Alexandria database", "space_group": "Cc", "cell": {"a": 14.746, "b": 6.711, "c": 12.532, "beta": 110.16}, "sites": [["Ge", "4a", 0, 0.0524, 0], ["Ge", "4a", 0.051, 0.3874, 0.3029], ["Ge", "4a", 0.2547, 0.2681, 0.7283], ["Ge", "4a", 0.3835, 0.1044, 0.0765], ["Si", "4a", 0.3297, 0.2309, 0.2987], ["S", "4a", 0.0652, 0.2476, 0.4762], ["S", "4a", 0.2461, 0.2318, 0.1241], ["S", "4a", 0.2733, 0.0028, 0.8756], ["S", "4a", 0.3198, 0.497, 0.3906], ["S", "4a", 0.3953, 0.2226, 0.6734], ["S", "4a", 0.482, 0.2337, 0.3233]]}}, "values": {"formation_energy_eV_per_atom": -0.3, "energy_above_hull_meV_per_atom": 123, "cohesive_energy_eV_per_atom": 3.89, "band_gap_eV": 1.72, "gap_is_direct": false, "least_direct_gap_eV": 1.85, "density_g_per_cm3": 3.26, "volume_Å3_per_atom": 23.66, "magnetic_order": "none", "dimensions_of_bonding": 2, "is_polar": true, "nearest_neighbours_Å": {"Si–S": 2.11, "Ge–S": 2.27}, "neighbours": {"Ge1 and Ge4": "3 S at 2.27 to 2.54 Å [distorted GeS₃ trigonal pyramid]", "Ge2": "3 S (1 at 2.27, 1 at 2.40 and 1 at 2.59 Å) [GeS₃ trigonal pyramid]", "Ge3": "4 S (3 at 2.38 to 2.48 and 1 at 3.14 Å) [GeS₃ trigonal pyramid; 1 more S at 3.40 Å]", "Si": "4 S (1 at 2.11 and 3 at 2.14 Å) [SiS₄ tetrahedron, angles 100 to 120°]", "S1": "3 Ge (2 at 2.27 and 1 at 3.14 Å, the nearest two 126° apart)", "S2": "1 Si at 2.11 Å and 1 Ge at 2.43 Å (Si–S–Ge 92°)", "S3, S4 and S6": "1 Si at 2.14 Å and 2 Ge at 2.45 to 2.59 Å", "S5": "3 Ge (1 at 2.38, 1 at 2.40 and 1 at 2.45 Å)"}, "shortest_distances_of_other_pairs_Å": {"Ge–Si": 3.21, "Ge–Ge": 3.26}, "lowest_mixture_of_other_formulas": [{"formula": "GeSiS4", "space_group": "I-4", "share_of_atoms": 0.545, "formation_energy_eV_per_atom": -0.577, "structure_is_from": "Alexandria"}, {"formula": "GeS2", "space_group": "I-42d", "share_of_atoms": 0.273, "formation_energy_eV_per_atom": -0.399, "structure_is_from": "the Materials Project"}, {"formula": "Ge", "share_of_atoms": 0.182}], "energy_above_that_mixture_meV_per_atom": 123}, "notes_on_the_results": {"notes": ["DFT reaches this structure both by itself and after a learned potential has taken the relaxation's first steps. No distortion of lower symmetry was looked for, except any that an order of spins or orbitals brings, so the crystal may be unstable against one.", "Through its 3 to 4 S, each Ge shares an edge with 0 to 1 Si, and corners with 3 to 6 Ge (Ge–S–Ge 85 to 138°) and 0 to 2 Si. Through its 4 S, Si shares an edge with 1 Ge, and corners with 5 Ge.", "The strongest bonds, judged by their lengths, form layers, and the shortest contact between those is Ge–S at 3.14 Å.", "The formation energy is relative to diamond Ge, diamond Si and orthorhombic S₈.", "No moments survive from a start with parallel spins.", "The band gap is indirect, from a point near k = (0.56, 0, 0.28) to a point near k = (0.47, 0, −0.18). At their nearest, the two edges' k-points lie 0.27 Å⁻¹ apart. The least direct gap lies at a point near k = (0.5, 0, −0.17). Here k is in the reciprocal axes of the conventional cell."]}, "run_times": {"relaxation_and_ground_state": ["The learned potential PET-MAD, first guess at the structure, which DFT may not use (22 atoms): 12 s on 4 vCPUs (Intel Xeon).", "r²SCAN+rVV10 single point, 2 runs (22 atoms, spin-polarised): 14 s (24 k-points) and 16 s (25 k-points) on 16 vCPUs (AMD EPYC).", "r²SCAN+rVV10 relaxation, 4 runs (22 atoms): from 7 s (15 k-points, 2 steps) to 25 s (24 k-points, 11 steps) on 16 vCPUs (AMD EPYC), summing to 69 s.", "r²SCAN+rVV10 single point with band energies, 3 runs (22 atoms, 24 k-points): from 6 s (bands at 10 k-points) to 27 s (bands at 65 k-points) on 16 vCPUs (AMD EPYC), summing to 49 s.", "Together these used 40 vCPU-minutes."]}}